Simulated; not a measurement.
{"formula": "Pb2ZrTiO6", "space_group": "R3m", "property": "surface energy and band edges", "of": {"face": "(0 1 -1 2)", "terminations": ["half a plane of O, with O at 0.12 Å and 2 Pb at 0.31 Å beneath it as cut", "half a plane of O, with ZrTi at 1.88 Å beneath it as cut"]}, "method": {"name": "r²SCAN on a slab", "program": "dft"}, "notes": ["The cut leaves half of one plane on each side, and a face that ends in a whole plane can have very different values.", "The cut breaks 4.5 Zr–O (2.01 to 2.21 Å), 1.5 Pb–O (2.48 Å) and 1.5 Ti–O (1.89 Å) bonds per nm², besides 15.1 Pb–O (2.91 to 2.92 Å) contacts, for the two new faces together.", "The slab's two sides differ, so its energy and stress are their means, and any pair of numbers is in the order of the terminations.", "The slab is bare and stoichiometric. A learned potential (PET-OMat) chose its cut.", "The values leave out spin–orbit coupling.", "The remaining notes are on the crystal's structure and ground state.", "In a wide-gap oxide of Ti, V, Nb, Ta, Mo or W, the gap in r²SCAN is typically 0 to 15% below the measured edge of absorption, by our tests."], "caution": "Some of these results are doubtful; see the notes after them.", "structure": {"cell": {"a": 5.735, "c": 14.245}, "sites": [["Pb", "3a", 0, 0, 0], ["Pb", "3a", 0, 0, 0.4975], ["Zr", "3a", 0, 0, 0.7296], ["Ti", "3a", 0, 0, 0.2297], ["O", "9b", 0.1667, 0.8333, 0.2936], ["O", "9b", 0.1768, 0.8232, 0.7987]], "relaxed_in": "r²SCAN", "starting_structure": "a calculated one from the Materials Project", "slab": {"atoms": 100, "thickness_A": 20.4, "surface_cell": {"a": 5.79, "b": 11.47, "gamma": 90.0}}}, "values": {"mean_surface_energy_J_per_m2": null, "ionisation_energy_eV": null, "electron_affinity_eV": null}, "ground_state": {"method": "r²SCAN", "program": "dft", "energy_above_hull_meV_per_atom": 31, "magnetic_order": "none"}, "notes_on_the_results": {"notes": ["As cut, the slab has an electric field inside, from a polar cut or from charge that passes between its sides, and it wasn't relaxed. Another termination of this face needn't have one. Such a field tilts a slab's levels, and makes its energy depend on its thickness. So its figures are unreliable, and none is given as a value.", "The remaining notes are on the crystal's structure and ground state.", "Another structure of this formula, one from the Materials Project in space group P4mm, lies 10 meV per atom below the crystal."], "on_the_method": {"known_error": "None applies, since it gives no value."}}, "run_times": {"this_property": ["The learned potential PET-OMat, first guess at the structure, which DFT may not use (10 atoms): 7 s on 4 vCPUs (AMD EPYC).", "The learned potential PET-OMat, screening and relaxations of candidate slabs, 5 runs (at most 128 atoms): from 2.8 min (1 face) to 13 min (13 faces) on 16 vCPUs (AMD EPYC), summing to 27 min.", "r²SCAN relaxation in a fixed cell, 2 runs (6 k-points, cell with vacuum): 36 s (40 atoms, 11 steps) and 71 s (60 atoms, 10 steps) on 16 vCPUs (AMD EPYC).", "r²SCAN single point, 19 runs: from 24 s (40 atoms, 12 k-points, cell with vacuum) to 14 min (100 atoms, 60 k-points, cell with vacuum) on 16 vCPUs (AMD EPYC), summing to 56 min.", "r²SCAN single point, 7 runs: from 15 s (10 atoms, 108 k-points) to 37 s (20 atoms, 72 k-points) on 4 vCPUs (AMD EPYC), summing to 2.7 min.", "r²SCAN single point with band energies (60 atoms, 12 k-points, bands at 29 k-points, cell with vacuum): 88 s on 16 vCPUs (AMD EPYC).", "r²SCAN single point with band energies, 2 runs (10 atoms, bands at 1 k-point): 7 s (50 k-points) and 7 s (4×4×4 k-mesh) on 4 vCPUs (AMD EPYC).", "HSE06 single point with band energies (10 atoms, 50 k-points, bands at 2 k-points): 22 s on 16 vCPUs (AMD EPYC).", "HSE06 single point (40 atoms, 6 k-points, cell with vacuum): 11 min on 16 vCPUs (AMD EPYC).", "Together these used 26 vCPU-hours.", "These runs were for 7 cuts of its faces together."]}}